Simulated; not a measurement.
{"formula": "Mo2FeGaN", "space_group": "P4/mmm", "property": "plasma frequency and Fermi velocity", "method": {"name": "r²SCAN", "program": "The DFT code and BoltzTraP2 26.3.1", "known_error": "In our tests on 28 metals, its plasma frequencies missed the measured ones by 13% in the median and were mostly too high, most of all in the magnets Fe and FeSn, at 1.7 and 2.6 times the measured."}, "notes": ["BoltzTraP2 interpolated the bands from 702 irreducible k-points. The sums over the Fermi surface are at 300 K, without spin–orbit coupling. The plasma frequency is Drude's, unscreened. All electrons are taken to have one mean free path λ, which isn't calculated. Correlations that make electrons heavier are left out.", "These are the figures of the magnetic order that is given, and can change much with that order.", "The remaining notes are on the crystal's structure and ground state.", "r²SCAN can give a metal moments that are too large, or that the real one lacks, and can choose the wrong order."], "caution": "The crystal's structure or ground state is in some doubt; see the notes after the results.", "values": {"plasma_frequency_eV": 4.5, "rms_fermi_velocity_1e5_m_per_s": 4.54, "resistivity_times_mean_free_path_1e-16_ohm_m2": 11.7, "lowest_plasma_frequency_eV": 3.24, "highest_plasma_frequency_eV": 5.01, "resistivity_times_mean_free_path_along_best_axis_1e-16_ohm_m2": 9.64, "resistivity_times_mean_free_path_along_worst_axis_1e-16_ohm_m2": 20.6, "spin_polarisation_of_current_percent": 9}, "structure": {"cell": {"a": 4.104, "c": 3.768}, "sites": [["Mo", "2e", 0, 0.5, 0.5], ["Fe", "1a", 0, 0, 0], ["Ga", "1c", 0.5, 0.5, 0], ["N", "1b", 0, 0, 0.5]], "relaxed_in": "r²SCAN", "starting_structure": "a calculated one from the Alexandria database"}, "ground_state": {"method": "r²SCAN", "program": "dft", "energy_above_hull_meV_per_atom": 171, "magnetic_order": "ferromagnetic", "kind_of_order_is_decided_in_this_method": false}, "notes_on_the_results": {"notes": ["The plasma frequency is 5.01 eV in the ab plane and 3.24 along c, with a root mean square of 4.50.", "The resistivity times λ is 9.64 × 10⁻¹⁶ Ω m² in the ab plane and 20.6 along c, with a harmonic mean of 11.7.", "The mean plasma frequency is 3.32 eV for the majority spin and 3.04 eV for the minority spin, which add in squares. In these sums the two spins have 0.23 and 0.24 states per eV and atom, with root-mean-square velocities of 4.78 and 4.30 × 10⁵ m/s. With one relaxation time, the current's spin polarisation is 9%, in favour of the majority spin.", "The remaining notes are on the crystal's structure and ground state.", "The magnetic order is undecided, since the lowest states are too close to rank with confidence."]}, "run_times": {"this_property": ["r²SCAN single point with band energies (5 atoms, 1,792 k-points, bands at 120 k-points, spin-polarised): 40 s on 4 vCPUs (Intel Xeon).", "r²SCAN single point with band energies, 4 runs (5 atoms, 1,792 k-points, spin-polarised): from 8 s to 13 s (both of those: bands at 320 k-points) on 16 vCPUs (AMD EPYC), summing to 41 s.", "BoltzTraP2, band interpolation and Boltzmann transport, 3 runs (5 atoms, 10 bands): from 9 s (120 irreducible k-points) to 12 s (702 irreducible k-points) on 4 vCPUs (AMD EPYC), summing to 30 s.", "Together these used 16 vCPU-minutes."]}}